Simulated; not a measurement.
{"film": "Ir", "face": "Ir(111)", "precursor": "Ir(MeCp)(cod)", "co_reactants": ["O2", "H2"], "abbreviations": {"MeCpH": "1-methylcyclopentadiene, C6H8", "MeCp": "methylcyclopentadienyl, C6H7", "cod": "1,5-cyclooctadiene, C8H12"}, "about": "A calculated cycle of thermal atomic layer deposition (ALD), in growth on one face of the film itself, so it says nothing of nucleation on another material. Its values are calculated, and use a measurement only where they say so. The precursor and the process may never have been tried, and volatility wasn't calculated. * marks an adsorbed species, (g) a gas and (s) a solid. Formulas show which atoms are joined, and no multiple bonds.", "caveat": "In rev-vdW-DF2's tests of this slab with Cl, CO and an adatom, a finer k-mesh than the energies' moved an energy of adsorption by up to 0.02 eV (1.0%), a wider cell (where the site was the same) by 0.05 eV (2.3%), and more held layers by 0.06 eV (2.9%), where the percentages are of those energies' mean size.", "series": ["Thermal ALD on Ir(111) with O2 and then H2, in which the metal's precursor changes", "Thermal ALD on Ir(111) from Ir(MeCp)(cod), in which the co-reactant changes", "Thermal ALD from Ir(MeCp)(cod) and O2 and then H2, in which the film or its face changes"], "conditions": "Ir(MeCp)(cod) at 10 Pa for 2 s, then O2 at 100 Pa for 10 s, then H2 at 100 Pa for 10 s, each followed by 5 s in vacuum.", "method": {"slab": "The slab was cut from the crystal at rev-vdW-DF2's lattice (a = 3.859 Å), and is 11.1 Å thick, with its lowest 67% of atoms held.", "dft": "Plane-wave PAW DFT in our DFT code. Each adsorbed fragment and each step was calculated alone on a slab about 11 to 14 Å wide. Learned potentials proposed poses and paths, and rev-vdW-DF2 gave the structures and the adsorbates' harmonic vibrations. r²SCAN+rVV10, optB88-vdW and RPBE are single points on those. optB88-vdW is close kin to rev-vdW-DF2, so their agreement shows little. RPBE has no dispersion, and can leave a molecule unbound on those structures, which acts as a false barrier to its landing, so its kinetics means little for bulky precursors.", "network": "The steps were listed by rule: the loss of each ligand, the scissions of small fragments, chosen transfers of H and of ligands, and the ways to volatile products. A step outside that list may be faster. A metal complex or silane that any of our cycles doses is taken only in the pose in which it lands, even where a step makes it on the face. Some have a form that is lower by 0.2 to about 2 eV, so such a step can be far too slow. A larger ligand breaks down only by the one or two routes that a rough search with the learned potential PET-MAD found easiest, and takes H in one order. That choice matters: for one Ru precursor, adding other cycles' carbon fragments cut the growth 7 to 600 times, and the precursor's own deposition thousands of times.", "rates": "Harmonic transition-state theory, on the adsorbates' own modes less a saddle's lowest, with those under 50 cm⁻¹ raised to that, and ideal gases with their full entropy. There's no tunnelling, and equivalent paths count once. Diffusion and a molecule's landing in its adsorbed state are assumed to have no barrier. An atom joins or leaves a solid, with no barrier, as a bare adatom. On a flat face a lone one usually lies well above the solid, so the last ligand may leave more easily at a real step or island. A metal atom can also do so with one of the face's O, as at a kink, and in a further run with one halogen. Either can give etching, which may or may not be real. Where DFT's layers of a compound film's own elements, or of Al or Zn, gather into islands, atoms also pass straight between those and the solids, which can speed etching as well as growth, though a step's values are a lone adatom's. Other atoms first have to leave theirs.", "simulation": "Our own mean-field rate equations, with 15 sites a nm² and nothing fitted to measurements, ran from the clean face for up to 100 cycles. Residues can go on building up for thousands, so even a growth that isn't marked as still changing may later fall, or stop. By-products never return, one with a metal, Si or B but no C or H leaves no faster than its vapour pressure in that functional allows (where it isn't also a reactant, and the calculated solids and 100 Pa of O2 can make it up; RPBE's is often many powers of ten above the others', and can give false etching), and the face keeps its structure. In a cycle, residues stay on top and block the face, and a solid that their chemical potentials favour is only noted. The precursor was also run by itself, on the steps that all its cycles on this face share, and once more with its metal's carbides, nitrides, oxides and phosphides free to grow and one atomic layer of the film within reach. Any carbon of its own can also become graphite, with no barrier, in a third such run, and in no other. In those three its own O, and its N except on a nitride, are crowded as its other fragments are. No other solid has a surface of its own, so the model can miss the growth of an oxide that ends a real window. The cycles ended sooner only where they repeated exactly, or were very slow to integrate. Any others are marked as still changing if their deposit varied by over 5% plus 0.005 atoms a nm² in the last 30, unless they swing. A swing's mean can depend on the time steps. Bare foreign adatoms that are under 1e-20 a site name no solid, unless the face also holds islands of them, or bare carbon chains.", "crowding": "A fragment's binding weakens as in DFT's layers of it, or of one with the same two or more atoms other than H, and steeply beyond the densest, which a small cell can make too sharp for a large ligand. Any other, and NH3, is raised by the layer's spreading pressure times its van der Waals footprint, and if it's volatile by at most its binding. Any attraction in DFT's layers is left out, unless single atoms gather into islands. A gas with a calculated vapour pressure counts as volatile above 1e-4 Pa, a sharp switch that can itself start or stop the growth. Only this cycle's own layers lend their curves, so another cycle on this face may crowd the same fragment differently. A molecule that may lie on top of the layer takes almost no room, so one that evaporates slowly can pile up past a layer. A metal complex's saddle is raised as its reactants are, and any other by the mean of its two sides. There are no hydrogen bonds between unlike species, so NH3 and H2O are hindered too much. In 5678 of our rev-vdW-DF2 calculations of a fragment or a saddle in a layer of another, made after this rule was chosen, the mean rise was 0.52 eV, and 0.80 eV by this rule, whose mean error was 0.50 eV (77% of the rises' mean size). 40% of those layers were of O, CO, Cl or F, and 75% on pure metals. A full layer can jam, since a step's products need their whole size in it, which can give a false lack of growth. Growth can be very sensitive to those sizes: making one residue 7% smaller cut one cycle's a hundredfold, and giving fragments that differ only in H their own sizes, in place of one, moved some onsets by over 200 K, in several functionals alike. The model also assumes that H crowds only H, that bare metal atoms crowd only each other, that a co-reactant's own O, N, halogen, Si, B, Al or Zn species crowd only each other (but for O beside a halide or oxide precursor), and that all the rest crowd each other. In DFT's layers those groups do crowd each other. The assumption stands in for a real layer's defects and for reactions on top of it, so the groups' amounts can add up to more than a real face holds. One further run has a single group. Where a layer was calculated in two cells, and its lone fragment binds more strongly in the wider one than in the narrower, that gain counts as part of the crowding here, also for the fragments that take its curve, and so isn't in the printed steps."}, "checks_against_measurements": ["This model missed our pass mark against published processes (70% of each outcome right, and temperatures within 50 K, better than guessing their median and 75% in order). So did an earlier version, whose cases guided its changes. It ran at its own doses, on flat faces, and is fitted to no case, but wasn't built blind to any. Growth counted, self-limited or not, at any temperature that the paper tried, unless one foreign solid stayed favoured. The figures are rev-vdW-DF2's. Its new cases are too few for a pass. Of 6 processes that grew the metal, it grew it in 3, but all of those are just old cases with one more dose. In 6 that grew an oxide or a nitride, it grew no metal, but nothing else either. For 7 precursors, its temperatures of decomposition were a mean 219 K from the published ones (42% of the absolute temperature; +162 K with its sign), or 120 K (23%; +40 K) if their carbon can become graphite, against 85 K for guessing their median. Many of the published ones are only upper bounds, and one is disputed. On the old cases, which are no test of the changes, it grew the metal in 19 of the 24 that did (RPBE in 4, and rev-vdW-DF2 in 2 if every adsorbate crowds every other), and wrongly in 3 of the 11 that didn't. It was off by 78 K (16%; +58 K) in 18 lowest reported temperatures of growth, against 47 K for guessing, and by 267 K (50%; +255 K) in 8 of decomposition, or 126 K (24%; +37 K) with graphite, against 86 K. Temperatures outside 50 to 650 °C count as those ends, and without graphite 9 of the 15 precursors didn't decompose below 650 °C. Most of the processes that grew the metal burn the ligands of Ru, Rh or Ir, and none confirms the model's growth from a chloride, or of a silicide or an aluminide.", "Against the tabulated enthalpies of 26 whole reactions of 12 precursors (halides, carbonyls and RuO₄), for each molecule of precursor, the mean absolute error was 1.57 eV (47% of the mean size) in rev-vdW-DF2, 1.59 (47%) in r²SCAN+rVV10, 1.94 (57%) in optB88-vdW and 1.76 (52%) in RPBE. Every one was too far uphill in every method, so the methods' spread doesn't show this error. VASP repeated three of them in all but RPBE, and was a further 0.05 to 0.36 eV uphill (2% to 13% of the error). In rev-vdW-DF2, 93 differences between them of over 0.3 eV (5.1 on average) were 15% off, and 95% had the right sign. So rev-vdW-DF2 missed our pass mark (0.5 eV and 15%). For 3 that burn two precursors' ligands, the mean absolute error was 5.53 eV (8.9% of the mean size) in rev-vdW-DF2, 4.46 (7.1%) in r²SCAN+rVV10, 5.67 (9.1%) in optB88-vdW and 4.88 (7.8%) in RPBE. So rev-vdW-DF2 missed our pass mark (the same).", "Against 15 barriers of small molecules on Ru, Rh, Ir and NiAl, derived from measurements (three are those of functionals that match molecular beams, one of them RPBE), the mean absolute error was 0.41 eV (46% of the mean size) in rev-vdW-DF2, 0.50 (55%) in r²SCAN+rVV10, 0.35 (39%) in optB88-vdW and 0.16 (18%) in RPBE. On average rev-vdW-DF2 put the 7 from the gas 0.56 eV (77%) too low, the 5 splittings on the surface 0.29 eV (31%) too low and the 3 recombinations 0.28 eV (22%) too high. In rev-vdW-DF2, 29 differences between them of over 0.2 eV (0.87 on average) were 58% off, and 86% had the right sign. So rev-vdW-DF2 missed our pass mark (0.2 eV and 25%, with differences under 50% off and 85% right in sign). RPBE met it. Trends between faces are barely tested. No measured case had a halogen, a precursor or a large ligand, or was on Mo or a silicide.", "Against 9 binding energies of H, O and small molecules on Ru, Rh and Ir, derived from measurements, the mean absolute error was 0.33 eV (29% of the mean size) in rev-vdW-DF2, 0.49 (43%) in r²SCAN+rVV10, 0.33 (29%) in optB88-vdW and 0.29 (25%) in RPBE. In rev-vdW-DF2, all of them were too strong. RPBE's error is mostly that of NH₃ and two alkanes, which it binds too weakly or not at all. In rev-vdW-DF2, 7 differences between them of over 0.2 eV (0.61 on average) were 25% off, and 100% had the right sign. So rev-vdW-DF2 missed our pass mark (0.2 eV and 25%, with differences under 50% off and 85% right in sign). Trends between faces are barely tested. No measured case had a halogen, a precursor or a large ligand, or was on Mo or a compound."], "this_network": {"fragments": 122, "steps": {"with a saddle": 206, "with no saddle on their lowest proposed path": 1, "with an estimated top": 7, "left out for want of a value": 1}, "layers": 12, "left_out": ["CH3CH* + O* → CH3C* + OH*"]}, "how_steps_are_given": "Each functional's list is the reaction energy and the barrier (electronic, in eV), and log10 of the rate constant per second at 200, 300 and 400 °C. All are for the bare face, and count from reactants that lie apart, so crowding changes them. A rate is the constant times each reactant's coverage, and a landing's is for one site at its dose's pressure. The bonds and the prefactor are rev-vdW-DF2's, and the prefactor goes with the electronic barrier at 300 °C. The lists of fastest steps rank only scissions, chosen transfers and desorption, and not additions or most other reverse steps, which may be faster.", "cycle": {"simulation": "rev-vdW-DF2's at 325 °C", "outcome": "self-limited growth", "its last cycle's balance for each Ir atom, to two figures, without traces but with side reactions, which an endless supply of gas can make huge": "1.1 Ir(MeCp)(cod)(g) + 1.2 H2(g) + 21 O2(g) → Ir(s) + 0.098 IrO3(g) + 15 CO2(g) + 12 H2O(g)", "route": "One closed route along that cycle's net flows, for one unit of Ir. Others run beside it, so its net reaction needn't be the balance. On balance this route takes up no H2.", "net": {"reaction": "Ir(MeCp)(cod)(g) + 75/4 O2(g) → Ir(s) + 14 CO2(g) + 19/2 H2O(g)", "electronic energy, and free energy at 200, 300 and 400 °C with each gas at 1 bar, in eV": {"rev-vdW-DF2": [-77.97, -79.97, -80.48, -81.0], "r²SCAN+rVV10": [-77.2, -79.2, -79.71, -80.22], "optB88-vdW": [-78.01, -80.01, -80.52, -81.03], "RPBE": [-77.12, -79.12, -79.62, -80.14]}, "agreement": "The functionals agree on the sign at 300 °C, where they differ by up to 0.90 eV, or 1% of its mean size.", "by_other_methods": {"about": "Enthalpy at 298 K, partly from measurement. The gases and the solid's free atoms are in each method, in Gaussians, with rev-vdW-DF2's vibrations. The atoms condense by their elements' measured enthalpies of sublimation (CRC Handbook, 2000), and a compound forms from its elements in rev-vdW-DF2. It has no spin–orbit coupling, whose lowering of a heavy atom would put deposition further downhill. No rate or simulation uses it. Against the tabulated enthalpies of 12 reductions of gaseous halides and oxides by H₂, the mean absolute error was 0.46 eV (20% of the mean size) in ωB97M-V, 0.55 (23%) in ωB97M(2) and 0.35 (15%) in CCSD(T). So ωB97M-V missed our pass mark (0.5 eV and 15%). On the 26 reactions by which the slabs' methods were checked, the mean absolute error was 0.72 eV (21% of the mean size) in ωB97M-V, 0.85 (25%) in ωB97M(2) and 0.32 (9.4%) in CCSD(T). On the 3 that burn ligands, the mean absolute error was 1.68 eV (2.7% of the mean size) in ωB97M-V, 1.68 (2.7%) in ωB97M(2) and 0.32 (2.1%) in CCSD(T) (on the 1 that gave a value). No scored case had Rh or Ir.", "enthalpy_at_25_°C_eV": {"CCSD(T)": -82.17, "ωB97M-V": -80.86, "ωB97M(2)": -80.44}}}, "doses": [{"dose": "Ir(MeCp)(cod)", "sum": "Ir(MeCp)(cod)(g) → Ir(s) + CCHCHCHC* + 2 CCHCHC* + 1/4 CHCCHC* + 23/4 H2(g)", "steps": [{"step": "Ir(MeCp)(cod)(g) → Ir(MeCp)(cod)*", "rev-vdW-DF2": [-1.29, 0.0, 3.6, 3.6, 3.5], "r²SCAN+rVV10": [-1.65, 0.0, 3.6, 3.6, 3.5], "optB88-vdW": [-1.37, 0.0, 3.6, 3.6, 3.5], "RPBE": [0.44, 0.44, -6.0, -5.1, -4.5]}, {"step": "Ir(MeCp)(cod)* → Ir(cyclo[CCH2CH2CHCHCH2CH2CH])(MeCp)* + H*", "note": "Its lowest proposed path had no saddle. Any further barrier is the height of a pose on that path over the lowest one.", "rev-vdW-DF2": [-2.64, 10.0, 10.4, 10.7], "r²SCAN+rVV10": [-3.0, 0.13, 12.0, 12.0, 12.1], "optB88-vdW": [-2.48, 0.55, 7.5, 8.3, 8.9], "RPBE": [-1.18, 1.57, -3.4, -0.6, 1.3], "log10_prefactor": 13.1}, {"step": "Ir(cyclo[CCH2CH2CHCHCH2CH2CH])(MeCp)* → Ir(MeCp)* + cyclo[CCH2CH2CHCHCH2CH2CH]*", "note": "Its top isn't a converged saddle, but is held where a learned potential's was.", "rev-vdW-DF2": [0.08, 1.78, -4.5, -1.2, 1.1], "r²SCAN+rVV10": [0.06, 1.84, -5.1, -1.7, 0.7], "optB88-vdW": [0.09, 1.72, -3.8, -0.7, 1.6], "RPBE": [-0.41, 1.53, -1.9, 0.9, 2.9], "log10_prefactor": 14.4}, {"step": "cyclo[CCH2CH2CHCHCH2CH2CH]* → cyclo[CCH2CH2CHCCH2CH2CH]* + H*", "rev-vdW-DF2": [-0.47, 0.14, 12.6, 12.7, 12.7], "r²SCAN+rVV10": [-0.57, 0.07, 13.0, 13.1, 13.1], "optB88-vdW": [-0.37, 0.25, 11.4, 11.7, 11.8], "RPBE": [-0.28, 0.3, 10.9, 11.2, 11.5], "bonds_at_the_saddle": "C–H 1.40 Å", "log10_prefactor": 13.9}, {"step": "cyclo[CCH2CH2CHCCH2CH2CH]* → cyclo[CCH2CH2CHCCHCH2CH]* + H*", "rev-vdW-DF2": [-0.38, 0.32, 10.5, 11.0, 11.3], "r²SCAN+rVV10": [-0.43, 0.3, 10.7, 11.1, 11.4], "optB88-vdW": [-0.33, 0.41, 9.6, 10.2, 10.7], "RPBE": [-0.3, 0.4, 9.7, 10.3, 10.7], "bonds_at_the_saddle": "C–H 1.51 Å", "log10_prefactor": 13.8}, {"step": "cyclo[CCH2CH2CHCCHCH2CH]* → cyclo[CCCH2CH2CCHCH2CH]* + H*", "rev-vdW-DF2": [-0.29, 0.32, 10.6, 11.1, 11.4], "r²SCAN+rVV10": [-0.42, 0.21, 11.7, 12.0, 12.2], "optB88-vdW": [-0.24, 0.41, 9.7, 10.3, 10.8], "RPBE": [-0.27, 0.36, 10.2, 10.8, 11.2], "bonds_at_the_saddle": "C–H 1.46 Å", "log10_prefactor": 13.9}, {"step": "cyclo[CCCH2CH2CCHCH2CH]* → cyclo[CCCH2CH2CCCH2CH]* + H*", "rev-vdW-DF2": [-0.07, 0.69, 6.9, 8.0, 8.8], "r²SCAN+rVV10": [-0.18, 0.62, 7.6, 8.6, 9.3], "optB88-vdW": [-0.02, 0.77, 6.0, 7.3, 8.2], "RPBE": [-0.04, 0.74, 6.3, 7.5, 8.4], "bonds_at_the_saddle": "C–H 1.39 Å", "log10_prefactor": 14.0}, {"step": "cyclo[CCCH2CH2CCCH2CH]* → CCH2CH2CCCH2CHC*", "rev-vdW-DF2": [-0.8, 1.03, 2.8, 4.6, 5.9], "r²SCAN+rVV10": [-0.93, 1.01, 2.9, 4.7, 6.0], "optB88-vdW": [-0.78, 1.07, 2.3, 4.3, 5.6], "RPBE": [-0.93, 1.03, 2.8, 4.6, 5.9], "bonds_at_the_saddle": "C–C 1.93 Å", "log10_prefactor": 13.6}, {"step": "CCH2CH2CCCH2CHC* → CCH2CH2CCCHCHC* + H*", "rev-vdW-DF2": [0.07, 1.09, 3.6, 5.4, 6.6], "r²SCAN+rVV10": [0.11, 1.2, 2.4, 4.3, 5.7], "optB88-vdW": [0.02, 1.11, 3.4, 5.1, 6.4], "RPBE": [0.02, 1.12, 3.2, 5.0, 6.3], "bonds_at_the_saddle": "C–H 1.46 Å", "log10_prefactor": 14.9}, {"step": "CCH2CH2CCCHCHC* → CCH2CH2C* + CCHCHC*", "rev-vdW-DF2": [-0.35, 1.54, -2.4, 0.3, 2.3], "r²SCAN+rVV10": [-0.51, 1.61, -3.2, -0.3, 1.7], "optB88-vdW": [-0.17, 1.6, -3.1, -0.3, 1.8], "RPBE": [-0.23, 1.59, -3.0, -0.1, 1.9], "bonds_at_the_saddle": "C–C 1.94 Å", "log10_prefactor": 13.9}, {"step": "Ir(MeCp)* → Ir(cyclo[C(CH2)CHCHCHCH])* + H*", "rev-vdW-DF2": [0.12, 0.96, 3.4, 4.9, 6.0], "r²SCAN+rVV10": [0.01, 1.03, 2.7, 4.4, 5.5], "optB88-vdW": [0.18, 0.98, 3.2, 4.8, 5.9], "RPBE": [0.49, 1.1, 1.9, 3.7, 5.0], "bonds_at_the_saddle": "C–H 1.94 Å", "log10_prefactor": 13.4}, {"step": "Ir(cyclo[C(CH2)CHCHCHCH])* → Ir* + cyclo[C(CH2)CHCHCHCH]*", "rev-vdW-DF2": [0.07, 1.01, 1.9, 3.5, 4.7], "r²SCAN+rVV10": [0.05, 1.06, 1.4, 3.1, 4.4], "optB88-vdW": [0.14, 1.14, 0.5, 2.4, 3.8], "RPBE": [0.63, 1.66, -5.0, -2.1, -0.1], "bonds_at_the_saddle": "Ir–C 2.20 Å", "log10_prefactor": 12.5}, {"step": "cyclo[C(CH2)CHCHCHCH]* → cyclo[C(CH)CHCHCHCH]* + H*", "rev-vdW-DF2": [0.59, 1.1, 2.6, 4.4, 5.7], "r²SCAN+rVV10": [0.54, 1.11, 2.6, 4.4, 5.7], "optB88-vdW": [0.68, 1.21, 1.4, 3.4, 4.9], "RPBE": [0.67, 1.19, 1.7, 3.7, 5.1], "bonds_at_the_saddle": "C–H 1.51 Å", "log10_prefactor": 14.1}, {"step": "cyclo[C(CH)CHCHCHCH]* → cyclo[C(C)CHCHCHCH]* + H*", "rev-vdW-DF2": [0.02, 0.63, 7.7, 8.7, 9.4], "r²SCAN+rVV10": [-0.04, 0.61, 8.0, 8.9, 9.6], "optB88-vdW": [0.08, 0.71, 6.9, 8.0, 8.8], "RPBE": [0.07, 0.69, 7.1, 8.2, 9.0], "bonds_at_the_saddle": "C–H 1.49 Å", "log10_prefactor": 14.3}, {"step": "cyclo[C(C)CHCHCHCH]* → cyclo[C(C)CCHCHCH]* + H*", "rev-vdW-DF2": [0.34, 0.98, 4.6, 6.3, 7.4], "r²SCAN+rVV10": [0.34, 1.02, 4.2, 5.9, 7.1], "optB88-vdW": [0.28, 0.96, 4.9, 6.5, 7.6], "RPBE": [0.17, 0.84, 6.1, 7.5, 8.5], "bonds_at_the_saddle": "C–H 1.47 Å", "log10_prefactor": 14.9}, {"step": "cyclo[C(C)CCHCHCH]* → CCHCHCHCC*", "rev-vdW-DF2": [-0.29, 0.95, 4.1, 5.8, 7.0], "r²SCAN+rVV10": [-0.3, 1.03, 3.2, 5.1, 6.4], "optB88-vdW": [-0.37, 0.93, 4.3, 6.0, 7.2], "RPBE": [-0.51, 0.8, 5.7, 7.1, 8.2], "bonds_at_the_saddle": "C–C 1.96 Å", "log10_prefactor": 14.2}, {"step": "CCHCHCHCC* → CCHCHCHC* + C*", "rev-vdW-DF2": [-0.56, 0.9, 4.0, 5.6, 6.7], "r²SCAN+rVV10": [-0.75, 0.92, 3.8, 5.4, 6.6], "optB88-vdW": [-0.4, 1.0, 3.0, 4.8, 6.0], "RPBE": [-0.23, 1.04, 2.5, 4.4, 5.7], "bonds_at_the_saddle": "C–C 1.92 Å", "log10_prefactor": 13.5}, {"step": "CCH2CH2C* → CCH2CHC* + H*", "rev-vdW-DF2": [0.28, 0.99, 3.7, 5.4, 6.5], "r²SCAN+rVV10": [0.16, 0.93, 4.4, 5.9, 6.9], "optB88-vdW": [0.35, 1.08, 2.8, 4.6, 5.9], "RPBE": [0.43, 1.15, 2.1, 4.0, 5.3], "bonds_at_the_saddle": "C–H 1.63 Å", "log10_prefactor": 14.1}, {"step": "CCH2CHC* → CCHCHC* + H*", "rev-vdW-DF2": [-0.14, 0.8, 5.8, 7.1, 8.0], "r²SCAN+rVV10": [-0.23, 0.75, 6.4, 7.6, 8.4], "optB88-vdW": [-0.08, 0.9, 4.8, 6.2, 7.3], "RPBE": [-0.02, 0.93, 4.5, 6.0, 7.0], "bonds_at_the_saddle": "C–H 1.47 Å", "log10_prefactor": 14.1}, {"step": "C* + H* → CH*", "times": "1/2", "rev-vdW-DF2": [-0.47, 0.63, 6.5, 7.6, 8.4], "r²SCAN+rVV10": [-0.37, 0.68, 6.0, 7.2, 8.1], "optB88-vdW": [-0.5, 0.66, 6.2, 7.3, 8.2], "RPBE": [-0.54, 0.62, 6.6, 7.7, 8.5], "bonds_at_the_saddle": "C–H 1.53 Å", "log10_prefactor": 13.2}, {"step": "CH* + C* → CHC*", "times": "1/4", "rev-vdW-DF2": [0.72, 1.44, -2.3, 0.4, 2.3], "r²SCAN+rVV10": [0.79, 1.53, -3.2, -0.4, 1.6], "optB88-vdW": [0.68, 1.41, -2.0, 0.6, 2.5], "RPBE": [0.65, 1.41, -2.0, 0.7, 2.5], "bonds_at_the_saddle": "C–C 2.29 Å", "log10_prefactor": 13.0}, {"step": "CHC* + C* → CCHC*", "times": "1/4", "rev-vdW-DF2": [-0.1, 1.11, 1.5, 3.5, 5.0], "r²SCAN+rVV10": [0.05, 1.27, -0.2, 2.1, 3.7], "optB88-vdW": [-0.11, 1.09, 1.7, 3.7, 5.1], "RPBE": [-0.14, 1.11, 1.4, 3.4, 4.9], "bonds_at_the_saddle": "C–C 2.21 Å", "log10_prefactor": 13.2}, {"step": "CCHC* + CH* → CHCCHC*", "times": "1/4", "rev-vdW-DF2": [0.05, 1.35, -1.6, 1.0, 2.7], "r²SCAN+rVV10": [0.08, 1.42, -2.3, 0.4, 2.2], "optB88-vdW": [0.01, 1.31, -1.1, 1.4, 3.1], "RPBE": [0.05, 1.32, -1.2, 1.3, 3.0], "bonds_at_the_saddle": "C–C 2.36 Å", "log10_prefactor": 12.9}, {"step": "2 H* → H2*", "times": "23/4", "rev-vdW-DF2": [0.96, 1.01, 4.0, 6.0, 7.3], "r²SCAN+rVV10": [1.18, 1.19, 2.2, 4.4, 6.0], "optB88-vdW": [0.88, 0.95, 4.7, 6.5, 7.8], "RPBE": [0.77, 0.93, 4.9, 6.7, 7.9], "bonds_at_the_saddle": "H–H 0.76 Å", "log10_prefactor": 14.9}, {"step": "H2* → H2(g)", "times": "23/4", "rev-vdW-DF2": [0.05, 0.05, 11.1, 11.0, 11.0], "r²SCAN+rVV10": [0.06, 0.06, 11.0, 10.9, 10.9], "optB88-vdW": [0.06, 0.06, 11.0, 10.9, 10.9], "RPBE": [-0.02, 0.0, 11.8, 11.6, 11.5], "log10_prefactor": 11.4}, {"step": "Ir* → Ir(s)", "reaction_energy_eV": {"rev-vdW-DF2": -1.83, "r²SCAN+rVV10": -1.93, "optB88-vdW": -1.73, "RPBE": -1.72}}]}, {"dose": "O2", "sum": "CCHCHCHC* + 2 CCHCHC* + 1/4 CHCCHC* + 75/4 O2(g) → 14 CO2(g) + 15/4 H2O(g) + 23/4 O*", "steps": [{"step": "CCHCHC* → CHCHC* + C*", "times": "2", "rev-vdW-DF2": [0.53, 1.65, -3.9, -0.9, 1.2], "r²SCAN+rVV10": [0.42, 1.69, -4.3, -1.3, 0.9], "optB88-vdW": [0.54, 1.65, -4.0, -0.9, 1.2], "RPBE": [0.57, 1.69, -4.3, -1.2, 0.9], "bonds_at_the_saddle": "C–C 2.13 Å", "log10_prefactor": 13.6}, {"step": "CHCCHC* → CCHC* + CH*", "times": "1/4", "rev-vdW-DF2": [-0.05, 1.3, -0.5, 1.8, 3.4], "r²SCAN+rVV10": [-0.08, 1.34, -0.9, 1.5, 3.2], "optB88-vdW": [-0.01, 1.29, -0.5, 1.9, 3.5], "RPBE": [-0.05, 1.27, -0.2, 2.1, 3.7], "bonds_at_the_saddle": "C–C 2.36 Å", "log10_prefactor": 13.2}, {"step": "CCHC* → CHC* + C*", "times": "1/4", "rev-vdW-DF2": [0.1, 1.2, 1.4, 3.6, 5.1], "r²SCAN+rVV10": [-0.05, 1.22, 1.3, 3.5, 5.0], "optB88-vdW": [0.11, 1.19, 1.5, 3.7, 5.2], "RPBE": [0.14, 1.25, 0.9, 3.2, 4.8], "bonds_at_the_saddle": "C–C 2.21 Å", "log10_prefactor": 14.2}, {"step": "O2(g) → O2*", "times": "75/4", "rev-vdW-DF2": [-1.59, 0.0, 5.2, 5.1, 5.1], "r²SCAN+rVV10": [-1.55, 0.0, 5.2, 5.1, 5.1], "optB88-vdW": [-1.61, 0.0, 5.2, 5.1, 5.1], "RPBE": [-0.87, 0.0, 5.2, 5.1, 5.1]}, {"step": "O2* → 2 O*", "times": "75/4", "rev-vdW-DF2": [-2.37, 0.13, 11.9, 12.1, 12.3], "r²SCAN+rVV10": [-2.57, 0.22, 10.9, 11.3, 11.6], "optB88-vdW": [-2.37, 0.1, 12.2, 12.4, 12.5], "RPBE": [-2.16, 0.13, 11.8, 12.1, 12.2], "bonds_at_the_saddle": "O–O 1.68 Å", "log10_prefactor": 13.2}, {"step": "CCHCHCHC* + O* → CCHCH(O)CHC*", "rev-vdW-DF2": [0.71, 1.25, -1.2, 1.1, 2.8], "r²SCAN+rVV10": [0.72, 1.4, -2.8, -0.2, 1.6], "optB88-vdW": [0.77, 1.26, -1.2, 1.1, 2.7], "RPBE": [0.76, 1.26, -1.3, 1.0, 2.7], "bonds_at_the_saddle": "C–O 2.01 Å", "log10_prefactor": 12.1}, {"step": "CCHCH(O)CHC* → CCHCHO* + CHC*", "rev-vdW-DF2": [0.11, 0.87, 5.2, 6.7, 7.8], "r²SCAN+rVV10": [0.01, 0.9, 4.9, 6.5, 7.6], "optB88-vdW": [0.09, 0.84, 5.5, 7.0, 8.0], "RPBE": [-0.01, 0.87, 5.2, 6.8, 7.9], "bonds_at_the_saddle": "C–C 2.26 Å", "log10_prefactor": 14.4}, {"step": "CCHCHO* → CCHCO* + H*", "times": "3", "rev-vdW-DF2": [-0.08, 0.65, 7.9, 8.9, 9.6], "r²SCAN+rVV10": [-0.07, 0.68, 7.5, 8.5, 9.3], "optB88-vdW": [-0.04, 0.71, 7.1, 8.3, 9.1], "RPBE": [-0.16, 0.56, 8.8, 9.6, 10.2], "bonds_at_the_saddle": "C–H 1.46 Å", "log10_prefactor": 14.5}, {"step": "CCHCO* → CHC* + CO*", "times": "3", "rev-vdW-DF2": [-0.43, 0.69, 6.9, 8.1, 8.9], "r²SCAN+rVV10": [-0.61, 0.68, 7.0, 8.2, 9.0], "optB88-vdW": [-0.43, 0.67, 7.1, 8.3, 9.1], "RPBE": [-0.52, 0.69, 6.9, 8.2, 9.0], "bonds_at_the_saddle": "C–C 2.06 Å", "log10_prefactor": 14.2}, {"step": "CHCHC* + O* → CCHCHO*", "times": "2", "rev-vdW-DF2": [-0.27, 1.24, 0.0, 2.3, 3.9], "r²SCAN+rVV10": [-0.21, 1.4, -1.7, 0.9, 2.7], "optB88-vdW": [-0.34, 1.2, 0.5, 2.7, 4.2], "RPBE": [-0.44, 1.25, 0.0, 2.3, 3.9], "bonds_at_the_saddle": "C–O 2.19 Å", "log10_prefactor": 13.2}, {"step": "CHC* + O* → CHCO*", "times": "17/4", "rev-vdW-DF2": [-0.66, 1.32, -1.1, 1.3, 3.0], "r²SCAN+rVV10": [-0.48, 1.48, -2.9, -0.1, 1.8], "optB88-vdW": [-0.74, 1.29, -0.9, 1.5, 3.2], "RPBE": [-0.95, 1.3, -1.0, 1.5, 3.1], "bonds_at_the_saddle": "C–O 2.00 Å", "log10_prefactor": 12.9}, {"step": "CHCO* → CO* + CH*", "times": "17/4", "rev-vdW-DF2": [-1.31, 0.41, 9.4, 10.1, 10.6], "r²SCAN+rVV10": [-1.49, 0.37, 9.9, 10.5, 10.9], "optB88-vdW": [-1.3, 0.44, 9.2, 9.9, 10.4], "RPBE": [-1.37, 0.39, 9.6, 10.3, 10.8], "bonds_at_the_saddle": "C–C 1.66 Å", "log10_prefactor": 13.7}, {"step": "CH* → C* + H*", "times": "9/2", "rev-vdW-DF2": [0.47, 1.1, 2.6, 4.5, 5.8], "r²SCAN+rVV10": [0.37, 1.05, 3.2, 4.9, 6.2], "optB88-vdW": [0.5, 1.17, 1.9, 3.9, 5.3], "RPBE": [0.54, 1.17, 1.9, 3.9, 5.3], "bonds_at_the_saddle": "C–H 1.53 Å", "log10_prefactor": 14.2}, {"step": "C* + O* → CO*", "times": "27/4", "rev-vdW-DF2": [-1.25, 1.87, -6.5, -3.0, -0.6], "r²SCAN+rVV10": [-1.18, 2.06, -8.5, -4.7, -2.0], "optB88-vdW": [-1.36, 1.87, -6.5, -3.0, -0.6], "RPBE": [-1.66, 1.83, -6.0, -2.6, -0.3], "bonds_at_the_saddle": "C–O 1.82 Å", "log10_prefactor": 13.4}, {"step": "CO* + O* → CO2*", "times": "14", "rev-vdW-DF2": [0.8, 1.28, -0.9, 1.5, 3.2], "r²SCAN+rVV10": [0.99, 1.42, -2.3, 0.4, 2.2], "optB88-vdW": [0.75, 1.3, -1.0, 1.4, 3.0], "RPBE": [0.36, 1.35, -1.5, 1.0, 2.7], "bonds_at_the_saddle": "O–C 1.76 Å", "log10_prefactor": 12.8}, {"step": "CO2* → CO2(g)", "times": "14", "rev-vdW-DF2": [0.17, 0.17, 12.3, 12.5, 12.6], "r²SCAN+rVV10": [0.26, 0.26, 11.4, 11.7, 11.9], "optB88-vdW": [0.22, 0.22, 11.8, 12.0, 12.2], "RPBE": [-0.1, 0.0, 13.0, 13.1, 13.1], "log10_prefactor": 14.0}, {"step": "H* + O* → OH*", "times": "15/2", "rev-vdW-DF2": [0.26, 1.18, 1.0, 3.1, 4.6], "r²SCAN+rVV10": [0.29, 1.33, -0.6, 1.8, 3.5], "optB88-vdW": [0.25, 1.21, 0.7, 2.9, 4.4], "RPBE": [0.2, 1.17, 1.1, 3.2, 4.7], "bonds_at_the_saddle": "O–H 1.43 Å", "log10_prefactor": 13.5}, {"step": "2 OH* → H2O* + O*", "times": "15/4", "rev-vdW-DF2": [-0.49, 0.0, 13.0, 13.1, 13.1], "r²SCAN+rVV10": [-0.47, 0.0, 13.0, 13.1, 13.1], "optB88-vdW": [-0.48, 0.0, 13.0, 13.1, 13.1], "RPBE": [-0.58, 0.0, 13.0, 13.1, 13.1], "bonds_at_the_saddle": "O–H 1.23 Å, H–O 1.20 Å", "log10_prefactor": 13.1}, {"step": "H2O* → H2O(g)", "times": "15/4", "rev-vdW-DF2": [0.53, 0.53, 10.0, 10.8, 11.3], "r²SCAN+rVV10": [0.7, 0.7, 8.2, 9.3, 10.1], "optB88-vdW": [0.52, 0.52, 10.1, 10.9, 11.4], "RPBE": [0.08, 0.08, 13.0, 13.1, 13.1], "log10_prefactor": 15.5}]}, {"dose": "H2", "sum": "23/4 H2(g) + 23/4 O* → 23/4 H2O(g)", "steps": [{"step": "H2(g) → H2*", "times": "23/4", "rev-vdW-DF2": [-0.05, 0.0, 5.8, 5.7, 5.7], "r²SCAN+rVV10": [-0.06, 0.0, 5.8, 5.7, 5.7], "optB88-vdW": [-0.06, 0.0, 5.8, 5.7, 5.7], "RPBE": [0.02, 0.02, 5.8, 5.7, 5.7]}, {"step": "H2* → 2 H*", "times": "23/4", "rev-vdW-DF2": [-0.96, 0.06, 10.7, 10.8, 10.9], "r²SCAN+rVV10": [-1.18, 0.0, 11.3, 11.3, 11.3], "optB88-vdW": [-0.88, 0.07, 10.6, 10.7, 10.8], "RPBE": [-0.77, 0.16, 9.6, 9.9, 10.1], "bonds_at_the_saddle": "H–H 0.76 Å", "log10_prefactor": 11.3}, {"step": "H* + O* → OH*", "times": "23/4", "values": "as above"}, {"step": "OH* + H* → H2O*", "times": "23/4", "rev-vdW-DF2": [-0.23, 0.56, 7.7, 8.6, 9.3], "r²SCAN+rVV10": [-0.18, 0.68, 6.4, 7.5, 8.4], "optB88-vdW": [-0.23, 0.57, 7.5, 8.5, 9.2], "RPBE": [-0.38, 0.49, 8.4, 9.3, 9.8], "bonds_at_the_saddle": "O–H 1.48 Å", "log10_prefactor": 13.6}, {"step": "H2O* → H2O(g)", "times": "23/4", "values": "as above"}]}]}, "competing_reactions": {"fastest_steps_of_each_reactant_and_ligand": {"Ir(MeCp)(cod)*": [{"step": "Ir(MeCp)(cod)* → Ir(cyclo[CCH2CH2CHCHCH2CH2CH])(MeCp)* + H*", "values": "as above"}, {"step": "Ir(MeCp)(cod)* → Ir(cyclo[C(CH2)CHCHCHCH])(cod)* + H*", "rev-vdW-DF2": [-2.85, 0.61, 6.8, 7.9, 8.7], "r²SCAN+rVV10": [-3.22, 0.57, 7.2, 8.2, 8.9], "optB88-vdW": [-2.68, 0.7, 5.8, 7.1, 8.0], "RPBE": [-1.47, 0.61, 6.7, 7.9, 8.6], "bonds_at_the_saddle": "C–H 1.43 Å", "log10_prefactor": 13.2}, {"step": "Ir(MeCp)(cod)* + O* → Ir(cod)* + cyclo[C(CH3)(O)CHCHCHCH]*", "note": "Its top isn't a converged saddle, but is held where a learned potential's was.", "rev-vdW-DF2": [-2.44, 0.48, 6.5, 7.4, 8.1], "r²SCAN+rVV10": [-2.66, 0.44, 7.0, 7.8, 8.4], "optB88-vdW": [-2.36, 0.45, 6.9, 7.8, 8.4], "RPBE": [-1.72, 1.32, -2.4, 0.1, 1.8], "log10_prefactor": 11.7}, {"step": "Ir(MeCp)(cod)* → Ir(MeCp)(cod)(g)", "rev-vdW-DF2": [1.29, 1.29, 4.1, 6.5, 8.2], "r²SCAN+rVV10": [1.65, 1.65, 0.3, 3.4, 5.6], "optB88-vdW": [1.37, 1.37, 3.3, 5.9, 7.6], "RPBE": [-0.44, 0.0, 13.0, 13.1, 13.1], "log10_prefactor": 17.9}], "O2*": [{"step": "O2* → 2 O*", "values": "as above"}, {"step": "O2* → O2(g)", "rev-vdW-DF2": [1.59, 1.59, 0.3, 3.2, 5.1], "r²SCAN+rVV10": [1.55, 1.55, 0.8, 3.6, 5.5], "optB88-vdW": [1.61, 1.61, 0.2, 3.0, 5.0], "RPBE": [0.87, 0.87, 8.0, 9.5, 10.5], "log10_prefactor": 17.2}], "H2*": [{"step": "H2* → H2(g)", "values": "as above"}, {"step": "H2* → 2 H*", "values": "as above"}], "(MeCp)*": [{"step": "(MeCp)* → cyclo[C(CH2)CHCHCHCH]* + H*", "rev-vdW-DF2": [-0.49, 0.51, 9.1, 9.9, 10.4], "r²SCAN+rVV10": [-0.62, 0.43, 9.9, 10.5, 11.0], "optB88-vdW": [-0.43, 0.61, 8.0, 9.0, 9.6], "RPBE": [-0.32, 0.66, 7.5, 8.5, 9.3], "bonds_at_the_saddle": "C–H 1.38 Å", "log10_prefactor": 14.3}, {"step": "(MeCp)* + O* → cyclo[C(CH2)CHCHCHCH]* + OH*", "rev-vdW-DF2": [-0.23, 1.1, 2.5, 4.3, 5.6], "r²SCAN+rVV10": [-0.33, 1.15, 2.0, 3.9, 5.2], "optB88-vdW": [-0.18, 1.11, 2.4, 4.3, 5.5], "RPBE": [-0.12, 1.13, 2.2, 4.0, 5.4], "bonds_at_the_saddle": "C–H 1.46 Å, H–O 1.13 Å", "log10_prefactor": 14.0}], "cod*": [{"step": "cod* → cyclo[CCH2CH2CHCHCH2CH2CH]* + H*", "rev-vdW-DF2": [-0.43, 0.13, 12.6, 12.6, 12.6], "r²SCAN+rVV10": [-0.46, 0.09, 13.0, 12.9, 12.9], "optB88-vdW": [-0.35, 0.25, 11.3, 11.5, 11.7], "RPBE": [-0.35, 0.22, 11.5, 11.8, 11.9], "bonds_at_the_saddle": "C–H 1.46 Å", "log10_prefactor": 13.7}, {"step": "cod* + O* → cyclo[CCH2CH2CHCHCH2CH2CH]* + OH*", "rev-vdW-DF2": [-0.17, 0.96, 4.2, 5.8, 6.9], "r²SCAN+rVV10": [-0.17, 1.04, 3.4, 5.1, 6.3], "optB88-vdW": [-0.1, 1.01, 3.7, 5.4, 6.5], "RPBE": [-0.15, 1.02, 3.6, 5.2, 6.4], "bonds_at_the_saddle": "C–H 1.33 Å, H–O 1.28 Å", "log10_prefactor": 14.2}, {"step": "cod* → cod(g)", "rev-vdW-DF2": [2.07, 2.07, -2.9, 0.9, 3.6], "r²SCAN+rVV10": [2.54, 2.54, -7.9, -3.2, 0.1], "optB88-vdW": [1.95, 1.95, -1.6, 2.0, 4.5], "RPBE": [-0.05, 0.0, 13.0, 13.1, 13.1], "log10_prefactor": 19.2}]}, "the_precursor_alone": {"about": "One dose and purge of the precursor on the clean face at 400 °C, in rev-vdW-DF2's simulation.", "gases_given_off_less_taken_up_per_nm2": {"H2(g)": 7.5, "Ir(MeCp)(cod)(g)": -1.3, "cyclo[C(CH2)CHCHCHCH](g)": 0.049}, "left_on_each_nm2": {"CCHCHC*": 2.9, "CCHCHCHC*": 1.3}, "one_of_its_routes": "Ir(MeCp)(cod)(g) → Ir(s) + CCHCHCHC* + 9/4 CCHCHC* + 23/4 H2(g)", "steps": [{"step": "Ir(MeCp)(cod)(g) → Ir(MeCp)(cod)*", "values": "as above"}, {"step": "Ir(MeCp)(cod)* → Ir(cyclo[CCH2CH2CHCHCH2CH2CH])(MeCp)* + H*", "values": "as above"}, {"step": "Ir(cyclo[CCH2CH2CHCHCH2CH2CH])(MeCp)* → Ir(MeCp)* + cyclo[CCH2CH2CHCHCH2CH2CH]*", "values": "as above"}, {"step": "cyclo[CCH2CH2CHCHCH2CH2CH]* → cyclo[CCH2CH2CHCCH2CH2CH]* + H*", "values": "as above"}, {"step": "cyclo[CCH2CH2CHCCH2CH2CH]* → cyclo[CCH2CH2CHCCHCH2CH]* + H*", "values": "as above"}, {"step": "cyclo[CCH2CH2CHCCHCH2CH]* → cyclo[CCCH2CH2CCHCH2CH]* + H*", "values": "as above"}, {"step": "cyclo[CCCH2CH2CCHCH2CH]* → cyclo[CCCH2CH2CCCH2CH]* + H*", "values": "as above"}, {"step": "cyclo[CCCH2CH2CCCH2CH]* → CCH2CH2CCCH2CHC*", "values": "as above"}, {"step": "CCH2CH2CCCH2CHC* → CCH2CH2CCCHCHC* + H*", "values": "as above"}, {"step": "CCH2CH2CCCHCHC* → CCH2CH2C* + CCHCHC*", "values": "as above"}, {"step": "Ir(MeCp)* → Ir(cyclo[C(CH2)CHCHCHCH])* + H*", "values": "as above"}, {"step": "Ir(cyclo[C(CH2)CHCHCHCH])* → Ir* + cyclo[C(CH2)CHCHCHCH]*", "values": "as above"}, {"step": "cyclo[C(CH2)CHCHCHCH]* → cyclo[C(CH)CHCHCHCH]* + H*", "values": "as above"}, {"step": "cyclo[C(CH)CHCHCHCH]* → cyclo[C(C)CHCHCHCH]* + H*", "values": "as above"}, {"step": "cyclo[C(C)CHCHCHCH]* → cyclo[C(C)CCHCHCH]* + H*", "values": "as above"}, {"step": "cyclo[C(C)CCHCHCH]* → CCHCHCHCC*", "values": "as above"}, {"step": "CCHCHCHCC* → CCHCHCHC* + C*", "values": "as above"}, {"step": "CCH2CH2C* → CCH2CHC* + H*", "values": "as above"}, {"step": "CCH2CHC* → CCHCHC* + H*", "values": "as above"}, {"step": "C* + H* → CH*", "times": "1/2", "values": "as above"}, {"step": "CH* + C* → CHC*", "times": "1/4", "values": "as above"}, {"step": "CHC* + CH* → CHCHC*", "times": "1/4", "rev-vdW-DF2": [0.0, 1.27, -0.5, 1.8, 3.4], "r²SCAN+rVV10": [0.08, 1.4, -1.9, 0.7, 2.5], "optB88-vdW": [-0.05, 1.25, -0.3, 2.0, 3.6], "RPBE": [-0.01, 1.27, -0.6, 1.8, 3.4], "bonds_at_the_saddle": "C–C 2.00 Å", "log10_prefactor": 13.0}, {"step": "CHCHC* + C* → CCHCHC*", "times": "1/4", "rev-vdW-DF2": [-0.53, 1.12, 1.2, 3.2, 4.7], "r²SCAN+rVV10": [-0.42, 1.27, -0.4, 1.9, 3.6], "optB88-vdW": [-0.54, 1.12, 1.2, 3.3, 4.7], "RPBE": [-0.57, 1.12, 1.2, 3.3, 4.7], "bonds_at_the_saddle": "C–C 2.13 Å", "log10_prefactor": 13.1}, {"step": "2 H* → H2*", "times": "23/4", "values": "as above"}, {"step": "H2* → H2(g)", "times": "23/4", "values": "as above"}, {"step": "Ir* → Ir(s)", "values": "as above"}]}, "by_thermodynamics": {"about": "Each reactant's most favourable overall reaction by itself or with the film, whatever its rate, among the calculated solids and this network's gases, by rev-vdW-DF2's free energy at 300 °C.", "Ir(MeCp)(cod)": {"reaction": "Ir(MeCp)(cod)(g) → Ir(s) + 37/4 C(s) + 19/4 CH4(g)", "electronic energy, and free energy at 200, 300 and 400 °C with each gas at 1 bar, in eV": {"rev-vdW-DF2": [-5.68, -8.34, -8.84, -9.31], "r²SCAN+rVV10": [-5.86, -8.53, -9.02, -9.5], "optB88-vdW": [-5.87, -8.53, -9.03, -9.5], "RPBE": [-5.0, -7.67, -8.16, -8.64]}, "agreement": "The functionals agree on the sign at 300 °C, where they differ by up to 0.87 eV, or 10% of its mean size."}, "O2": {"reaction": "Ir(s) + O2(g) → IrO2(s)", "electronic energy, and free energy at 200, 300 and 400 °C with each gas at 1 bar, in eV": {"rev-vdW-DF2": [-2.81, -1.81, -1.61, -1.41], "r²SCAN+rVV10": [-2.98, -1.98, -1.78, -1.58], "optB88-vdW": [-3.06, -2.06, -1.87, -1.67], "RPBE": [-1.8, -0.8, -0.61, -0.41]}, "agreement": "The functionals agree on the sign at 300 °C, where they differ by up to 1.26 eV, or 86% of its mean size."}, "H2": "none"}, "decomposition_in_the_gas": {"method": "Single points in Gaussian bases in our DFT code, on PBE0-D3(BJ) structures, for the single steps that a search with the learned potential OrbMol-v2 found likeliest. Saddles have transition-state theory's rates, and bonds that break without one a ceiling, from rejoining at every collision. The rates are for 10 Pa of the vapour in 100 Pa of N2, and are forward ones alone, so less is lost where the products rejoin. Surfaces, chains and routes of several steps aren't counted, and can be far faster. Against 5 measured rates of silanes' and aluminium alkyls' eliminations at high pressure, the rates were off by a mean factor of 18.1 in ωB97M-V, 19.8 in PBE0-D3(BJ) and 86.0 in r²SCAN-D4. As free-energy barriers, in ωB97M-V, 8 differences between them of over 0.2 eV (0.68 on average) were 29% off, and 100% had the right sign. So ωB97M-V missed our pass mark (tenfold, with differences under 50% off and 85% right in sign). No transition metal's rate was checked, nor the slowing at low pressure. These rates aren't in the simulation.", "Ir(MeCp)(cod)": {"fastest_at_400_°C": "Ir(MeCp)(cod) → Ir(cyclo[CH2CH2CHCHCH2CHCHCH])(MeCp) + H", "doubts": ["A cyclic diene can pass its hydrogens to the metal and on to another ligand, or lose them as H2, in several steps, which the total lacks."], "log10 of a ceiling on the calculated channels' forward rate per second at 200, 300 and 400 °C": {"ωB97M-V": [-23.8, -17.2, -12.4], "PBE0-D3(BJ)": [-21.4, -15.3, -10.9], "r²SCAN-D4": [-20.0, -14.2, -10.0], "ωB97M(2)": [-23.6, -16.8, -12.2]}}, "O2": {"fastest_at_400_°C": "O2 → 2 O", "log10 of a ceiling on the calculated channels' forward rate per second at 200, 300 and 400 °C": {"ωB97M-V": [-48.3, -38.7, -32.0], "PBE0-D3(BJ)": [-49.1, -39.4, -32.5], "r²SCAN-D4": [-51.4, -41.2, -34.1], "ωB97M(2)": [-47.9, -38.4, -31.7], "CCSD(T)": [-45.8, -36.6, -30.2]}}, "H2": {"fastest_at_400_°C": "H2 → 2 H", "log10 of a ceiling on the calculated channels' forward rate per second at 200, 300 and 400 °C": {"ωB97M-V": [-39.8, -31.6, -25.8], "PBE0-D3(BJ)": [-38.0, -30.1, -24.5], "r²SCAN-D4": [-39.4, -31.3, -25.6], "ωB97M(2)": [-39.8, -31.6, -25.8], "CCSD(T)": [-40.2, -31.9, -26.1]}}}}, "simulated_growth": {"about": "Simulated every 25 °C. Growth is the metal's atoms a nm² in the last cycle, and counts from 0.15. It's unlimited, as in chemical vapour deposition, if it's over 30 or if a dose of the precursor by itself still deposits over a quarter as much after 200 to 1,900 s of it, on the shared steps, which lack any traps or routes that this cycle's add. That deposit may then still be changing, by tenfold or more. What one reactant deposits otherwise is named at about that share, and etching is a net loss of the metal. Such rates assume an endless supply of gas. Self-limited growth needn't be saturated, since the cycle may clear the residues that stop a reactant by itself. A window is where growth is self-limited, the metal's share of the deposit is within 9 at.% of the film's, the precursor doesn't go on depositing with its residues, and no foreign solid is named. One is named only if it's favoured at the end of every dose (in unlimited growth, of the precursor's), among the elements and the incomplete set of compounds, nearly all binary, that were calculated. The face also has to hold over one atom a nm² of each of its foreign elements, even if only in whole ligands, so a solid may be favoured within a window too. Of several, the one that gains most for each of its atoms is named, though another may be more stable. Wherever growth passed those tests as self-limited, up to five cycles were also run with the precursor's dose 100 times as long, and likewise with that of any co-reactant with Al or Zn. The precursor's part of a deposit is its metal, and that co-reactant's is all the rest. Unless that part was then under 4.5 atoms a nm², or under 7.5 times the usual growth, whole runs followed with the dose 10 and 100 times as long, and one that swings gives its mean. A rise from one length to the next is steep if each usual dose's length adds over 0.15 atoms a nm², and over a quarter of the usual growth. Growth doesn't count as self-limited where that part passes 45 atoms a nm² (80 for the precursor on a metal, with a co-reactant of Si or B, or with one of Al or Zn where the precursor alone deposits under 0.15) with or after a steep rise, even if it then levels off. Where the hundredfold dose gave under 45, but over 13.5 and over 22.5 times the usual growth, a dose 1,000 times as long was run too, which counts only if its own rise is steep. All those runs start from the clean face, which a longer dose can poison sooner, so a rise can be missed. The amounts are given up to 400 °C, and not for the further runs. All four functionals put every checked deposition from a halide, a carbonyl or RuO4 too far uphill, by about half of its enthalpy's mean size, so a lack of growth, or etching, may be false even where they agree.", "doubt": "The precursor's carbon has no sink in the model's main runs, so any that stays shuts the face, and limits the growth by assumption. A lack of deposition by the precursor alone, or a window's upper end, is therefore no sign that it's stable. In the other limit, if its carbon can also become graphite with no barrier, which may be too easy, the precursor alone first goes on depositing at 400 °C in rev-vdW-DF2. Only bare C atoms and chains become graphite, so any other fragments can jam the face, and delay that by over 100 K. IrO2 or IrO3 leaves as fast as its vapour pressure in the model allows at 325 to 650 °C in rev-vdW-DF2; 500 to 650 °C in r²SCAN+rVV10; 325 to 650 °C in optB88-vdW. That rate is an upper bound, and the pressure can be several powers of ten off, so any etching, onset or end of growth there is unsure. Up to 400 °C the film is etched as IrO3 in only some functionals (375 to 400 °C in rev-vdW-DF2; 400 °C in optB88-vdW; 50 to 400 °C in RPBE), so that may be their error. At 50 °C that gas's vapour pressure is about 1e-21 Pa in rev-vdW-DF2, 1e-30 Pa in r²SCAN+rVV10, 1e-22 Pa in optB88-vdW and 1e2 Pa in RPBE. Whether rev-vdW-DF2 has a window rests on which adsorbates are assumed to crowd each other.", "rev-vdW-DF2": {"outcomes": {"50 to 75 °C": "no growth of Ir, with solid C favoured", "100 to 200 °C": "no growth of Ir", "225 °C": "no growth of Ir, with solid C favoured", "250 °C": "no growth of Ir", "275 to 350 °C": "self-limited growth", "375 to 650 °C": "etching"}, "°C": [100, 150, 200, 250, 300, 350, 400], "Ir in a cycle": [0, 0, 0, 0.059, 0.88, 0.75, -5.6], "Ir from the precursor alone, with no sink for its carbon": [0, 0, 0, 0.013, 0, 0, 0], "Ir from the precursor alone, if its residues can form solids, and its carbon graphite, with no barrier": [0, 0, 0, 0.013, 0, 0, 0.7], "C left in broken ligands by its first dose": [12, 12, 12, 12, 15, 18, 18], "at_250_°C_where_the_cycles_give_no_growth": {"left_on_each_nm2": {"CCHCHC*": 1.7, "Ir(cyclo[CCH2CH2CHCHCH2CH2CH])(MeCp)*": 0.8, "C*": 0.11, "CH*": 0.087}, "most_limiting_step": "Ir(cyclo[CCH2CH2CHCHCH2CH2CH])(MeCp)* → Ir(MeCp)* + cyclo[CCH2CH2CHCHCH2CH2CH]*, in the dose and purge of O2. Its barrier on the bare face is 1.78 eV. Made ten times faster both ways, it raises the growth a few cycles later from 0.059 to 0.15, the most of 58 tried that pile up no residue. Over the last 20 of 200 more cycles the mean growth is 0.12 with that haste, and 0.059 without."}}, "r²SCAN+rVV10": {"outcomes": {"50 to 250 °C": "no growth of Ir", "275 to 550 °C": "self-limited growth", "575 to 650 °C": "etching"}, "°C": [100, 150, 200, 250, 300, 350, 400], "Ir in a cycle": [0, 0, 0, 0.028, 0.62, 1.3, 1.3], "Ir from the precursor alone, with no sink for its carbon": [0, 0, 0, 0, 0, 0, 0], "Ir from the precursor alone, if its residues can form solids, and its carbon graphite, with no barrier": [0, 0, 0, 0.005, 0, 0, 0.67], "C left in broken ligands by its first dose": [12, 12, 12, 12, 13, 18, 18], "at_250_°C_where_the_cycles_give_no_growth": {"left_on_each_nm2": {"Ir(cyclo[CCH2CH2CHCHCH2CH2CH])(MeCp)*": 1.4, "CCHCHC*": 0.11}, "most_limiting_step": "Ir(cyclo[CCH2CH2CHCHCH2CH2CH])(MeCp)* → Ir(MeCp)* + cyclo[CCH2CH2CHCHCH2CH2CH]*, in the dose and purge of O2. Its barrier on the bare face is 1.84 eV. Made ten times faster both ways, it raises the growth a few cycles later from 0.028 to 0.19, the most of 57 tried that pile up no residue. Over the last 20 of 200 more cycles the mean growth is 0.19 with that haste, and 0.028 without."}}, "optB88-vdW": {"outcomes": {"50 to 125 °C": "no growth of Ir, with solid C favoured", "150 to 175 °C": "no growth of Ir", "200 to 250 °C": "no growth of Ir, with solid C favoured", "275 to 375 °C": "self-limited growth", "400 to 650 °C": "etching"}, "°C": [100, 150, 200, 250, 300, 350, 400], "Ir in a cycle": [0, 0, 0.0062, 0.14, 1.2, 1.3, -0.66], "Ir from the precursor alone, with no sink for its carbon": [0, 0, 0, 0.015, 0, 0, 0], "Ir from the precursor alone, if its residues can form solids, and its carbon graphite, with no barrier": [0, 0, 0, 0.017, 0, 0, 0], "earlier_cycles_that_did_grow_where_the_last_doesn't,_if_ten_or_more": {"250 °C": 10}, "C left in broken ligands by its first dose": [12, 12, 12, 13, 19, 20, 20], "at_250_°C_where_the_cycles_give_no_growth": {"left_on_each_nm2": {"CCHCHC*": 1.6, "CCH2CH2CCCHCHC*": 0.44, "Ir(cyclo[CCH2CH2CHCHCH2CH2CH])(MeCp)*": 0.4, "CH*": 0.32}, "most_limiting_step": "CCH2CH2C* → 2 CH2C*, in the dose and purge of H2. Its barrier on the bare face is 1.48 eV. Made ten times faster both ways, it raises the growth a few cycles later from 0.14 to 0.22, the most of 60 tried that pile up no residue. Over the last 20 of 200 more cycles the mean growth is 0.21 with that haste, and 0.14 without."}}, "RPBE": {"outcomes": {"50 to 650 °C": "etching"}, "°C": [100, 150, 200, 250, 300, 350, 400], "Ir in a cycle": [-40, -280, -1300, -4600, -12000, -26000, -49000], "Ir from the precursor alone, with no sink for its carbon": [0, 0, 0, 0, 0, 0, 0], "Ir from the precursor alone, if its residues can form solids, and its carbon graphite, with no barrier": [0, 0, 0, 0, 0, 0, 0], "C left in broken ligands by its first dose": [0, 0, 0, 0, 0, 0, 0]}, "rev-vdW-DF2, if every adsorbate crowds every other": {"50 to 175 °C": "no growth of Ir", "200 °C": "no growth of Ir, with solid C favoured", "225 to 250 °C": "no growth of Ir", "275 °C": "no growth of Ir, with solid C favoured", "300 to 350 °C": "self-limited growth, with solid C favoured", "375 to 500 °C": "etching, with solid C favoured", "525 to 650 °C": "etching"}}, "one_simulated_cycle": {"about": "Cycle 5 of rev-vdW-DF2's simulation at 325 °C, on each nm². Only the largest amounts are given.", "doses": [{"dose": "Ir(MeCp)(cod)", "gases_given_off_less_taken_up": {"H2(g)": 6.6, "Ir(MeCp)(cod)(g)": -1.4, "cyclo[C(CH2)CHCHCHCH](g)": 0.0074}, "left_after_its_purge": {"CCHCHC*": 1.8, "CCHCHCHC*": 1.2, "CHCCHC*": 0.27, "Ir(cyclo[CCH2CH2CHCHCH2CH2CH])(MeCp)*": 0.18, "CCH2CH2CCCHCHC*": 0.14, "CCHCH2CCCHCHC*": 0.13}}, {"dose": "O2", "gases_given_off_less_taken_up": {"O2(g)": -26, "CO2(g)": 19, "H2O(g)": 6.2, "IrO3(g)": 0.12, "H2(g)": 0.015}, "left_after_its_purge": {"O*": 8.2}}, {"dose": "H2", "gases_given_off_less_taken_up": {"H2O(g)": 8.2, "H2(g)": -8.1, "CH4(g)": 0.0095}, "left_after_its_purge": {"C*": 0.11}}]}, "simulated_window_up_to_400_°C": {"rev-vdW-DF2": "275 to 350 °C", "r²SCAN+rVV10": "275 to 400 °C", "optB88-vdW": "275 to 375 °C", "RPBE": "none", "agreement": "The functionals disagree on whether there is one.", "rev-vdW-DF2, if every adsorbate crowds every other": "none", "rev-vdW-DF2, if the steps whose tops weren't found have no barrier": "275 to 350 °C", "what the precursor's own deposition leaves of each window if its carbon can also become graphite with no barrier": {"rev-vdW-DF2": "275 to 350 °C", "r²SCAN+rVV10": "275 to 375 °C", "optB88-vdW": "275 to 375 °C"}, "caveat": "Within rev-vdW-DF2's window, a long dose of the precursor by itself favours solid C. It might go on decomposing on that solid, which the model can't show, so a real window may end far lower.", "solids_within_a_cycle": "At 325 °C rev-vdW-DF2 favours solid C after Ir(MeCp)(cod), by 0.84 eV an atom; and IrO2 after O2, by 0.40 eV an atom. The model keeps such atoms on top, for another dose to remove, so a real film may be less pure, or that solid."}}